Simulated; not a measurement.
{"formula": "AgHgSF", "space_group": "Pmma", "property": "Bader charges", "method": {"name": "r²SCAN, with Bader's analysis of the density", "program": "our DFT code", "known_error": "In our tests on over 100 crystals, our DFT code's and VASP's mean charges of an element differed by 0.01 e in the median, and by about 0.3 e at most, in perchlorates, where our DFT code's match a calculation with all the electrons."}, "notes": ["Sites are numbered by element in the order of the structure's list, and are given only where an element's atoms differ by 0.05 e or more.", "A Bader charge is not an oxidation state: in a salt it's usually smaller, and in an alloy it also counts how the atoms share the space.", "Our own script averages the atoms' charges, and gives any maximum of the density on a bond between two like atoms of a non-metal or metalloid to those atoms.", "The values leave out spin–orbit coupling.", "The remaining notes are on the crystal's structure and ground state.", "r²SCAN puts Cu's and Ag's filled d levels too high, so such a compound's gap is typically 0.6 to 1.1 eV too narrow, and can close."], "structure": {"cell": {"a": 9.167, "b": 4.658, "c": 8.131}, "sites": [["Ag", "4i", 0.0872, 0, 0.3164], ["Hg", "2b", 0, 0.5, 0], ["Hg", "2f", 0.25, 0.5, 0.6843], ["S", "4j", -0.0075, 0.5, 0.7114], ["F", "2e", 0.25, 0, 0.0817], ["F", "2e", 0.25, 0, 0.547]], "relaxed_in": "r²SCAN", "starting_structure": "a calculated one, made by putting other elements into a structure from the Materials Project or the Crystallography Open Database and relaxing it with the learned potential PET-OMat"}, "values": {"mean_charges_e": {"Ag": 0.56, "Hg": 0.69, "S": -0.47, "F": -0.78}, "charges_of_unlike_sites_e": {"Hg1": 0.64, "Hg2": 0.74}, "mean_basin_volumes_Å3": {"Ag": 20.6, "Hg": 26.7, "S": 22.5, "F": 17.1}}, "ground_state": {"method": "r²SCAN", "program": "our DFT code", "energy_above_hull_meV_per_atom": 50, "magnetic_order": "none"}, "run_times": {"this_property": ["Our DFT code, r²SCAN single point with Bader charges (16 atoms, 108 k-points): 59 s on 4 vCPUs (Intel Xeon)."]}}